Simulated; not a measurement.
{"fragment": "I2", "formula": "I2", "face": "ε-TaN(10-11)", "about": "Part of a network of reactions for the thermal atomic layer deposition of TaN on itself. The slab was cut from the crystal at rev-vdW-DF2's lattice (a = 5.210, c = 2.913 Å), and is 9.2 Å thick, with its lowest 58% of atoms held and N outermost. In rev-vdW-DF2 it had the lowest surface energy of 12 endings with the film's own formula, of 4 low-index faces that aren't polar, each in its smallest cell. In rev-vdW-DF2's tests of this slab with Cl, CO and an adatom, a finer k-mesh than the energies' moved an energy of adsorption by up to 0.02 eV (0.7%), a wider cell (where the site was the same) by 0.006 eV (0.3%), and more held layers by 0.03 eV (1.1%), where the percentages are of those energies' mean size. Vibrations are taken on a rigid slab, so by the reduced mass the stretch of a bond to one of its N, other than H's, can be a quarter or more too low. The film is taken to be this form of the crystal, though it may grow in another, or be amorphous.", "method": "Plane-wave PAW DFT. rev-vdW-DF2 made the structures and vibrations, from starts that learned potentials proposed, and r²SCAN+rVV10, optB88-vdW and RPBE are single points on those structures. optB88-vdW is close kin to rev-vdW-DF2, so their agreement shows little, and RPBE has no dispersion, so it binds large fragments too weakly. A star marks what is adsorbed. Each fragment is alone in its cell on a clean face, where a film that grows is crowded and rough. Energies are electronic, with no zero-point energy unless they say so. The slab is Ta48N48, with its lowest 56 atoms held, in a cell of 1.12 nm² by 27.5 Å, with a dipole correction. Its k-mesh is 2×2 shifted for structures and 3×3 shifted for energies, which are extrapolated from a Gaussian smearing of 0.2 eV. Each energy had a search for lower electronic states. rev-vdW-DF2's also tested for a magnet, and the other methods have spin only where it found one. Free molecules and solids were relaxed in rev-vdW-DF2 too, in cells and meshes of their own, and each method has one cutoff for them and the slab. Atoms count as bonded within 1.22 times the sum of their covalent radii plus 0.1 Å, and hollows of different stacking aren't told apart. Wavenumbers are with the slab held still, so by the reduced mass the stretch of a bond to one of its atoms is too low, by up to about half where that atom is much the lighter.", "search": "The learned potential PET-MAD relaxed 40 starts, which were made by docking it at random sites. It then tried 16 changes to the lowest. Another learned potential relaxed 48 more starts. DFT relaxed 2 of the proposed structures.", "known_errors": ["Against 9 binding energies of H, O and small molecules on Ru, Rh and Ir, derived from measurements, the mean absolute error was 0.33 eV (29% of the mean size) in rev-vdW-DF2, 0.49 (43%) in r²SCAN+rVV10, 0.33 (29%) in optB88-vdW and 0.29 (25%) in RPBE. In rev-vdW-DF2, all of them were too strong. RPBE's error is mostly that of NH₃ and two alkanes, which it binds too weakly or not at all. In rev-vdW-DF2, 7 differences between them of over 0.2 eV (0.61 on average) were 25% off, and 100% had the right sign. So rev-vdW-DF2 missed our pass mark (0.2 eV and 25%, with differences under 50% off and 85% right in sign). Trends between faces are barely tested. No measured case had a halogen, a precursor or a large ligand, or was on Mo or a compound.", "A random 75 early fragments were searched again, about three times as hard and from another seed. In rev-vdW-DF2 that found a state over 0.1 eV lower (3% of a mean formation energy) in 6 of them, by at most 0.8 eV. The larger ones among them had had about 50 to 65 starts on PET-MAD, where later ones have 112."], "first_starts_that_became_something_else_on_PET-MAD": {"2 I*": 38}, "outcome": "No minimum was found in which it stays whole. In rev-vdW-DF2 the lowest of its starts relaxed to 2 I*.", "run_times": ["a search for a fragment's poses with the learned potential PET-MAD (98 atoms): 213 s on 16 vCPUs (Intel Xeon).", "relaxations with a learned potential, and not DFT (98 atoms): 11 s on one shared H100.", "rev-vdW-DF2 relaxation of a slab, 3 runs (96 to 98 atoms): 72 to 724 s each on 16 vCPUs (AMD EPYC, Intel Xeon).", "rev-vdW-DF2 single point on a slab, with a search for lower electronic states, 2 runs (96 atoms): 88 to 674 s each on 16 vCPUs (AMD EPYC, Intel Xeon).", "r²SCAN+rVV10 single point on a slab, with a search for lower electronic states (96 atoms): 280 s on 16 vCPUs (AMD EPYC).", "optB88-vdW single point on a slab, with a search for lower electronic states (96 atoms): 127 s on 16 vCPUs (Intel Xeon).", "RPBE single point on a slab, with a search for lower electronic states (96 atoms): 103 s on 16 vCPUs (Intel Xeon)."]}